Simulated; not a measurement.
{"formula": "NiPdAg", "space_group": "P4/nmm", "property": "relaxed structure and formation energy", "method": {"name": "r²SCAN", "program": "dft", "known_error": "On magnetic metals in our tests, it missed measured formation enthalpies by 0.08 eV per atom and volumes by 2% on average. Its competing phases and elements may have used any of our builds. Put on one zero, their energies agreed within 0.13 meV per atom in nine of ten, but about one magnetic run in fifty ended in another state."}, "notes": ["A learned potential took the relaxation's first steps, and DFT finished it. No distortion of lower symmetry was looked for, except any that an order of spins or orbitals brings, so the crystal may be unstable against one.", "The hull is built from a list of measured and predicted phases of these elements, in the same method. Most of those were relaxed by a learned potential and then loosely by DFT, which in a few left the potential's cell as it was.", "In our tests the cohesive energies of 22 transition metals missed by 0.4 eV per atom on average, and a compound carries its elements' errors in proportion.", "The states at the Fermi level are averaged over about 0.1 eV.", "The formation energy is relative to ferromagnetic fcc Ni, fcc Pd (ferromagnetic in r²SCAN, unlike the real metal; the moments lower that metal by about 10 meV per Pd atom) and fcc Ag.", "Our list of phases has no other structure of this formula, so none was compared.", "r²SCAN can give a metal moments that are too large, or that the real one lacks, and can choose the wrong order."], "caution": "Some of these results are doubtful; see the notes after them.", "structure": {"origin_choice": 2, "cell": {"a": 2.797, "c": 10.93}, "sites": [["Ni", "2c", 0.25, 0.25, 0.0618], ["Pd", "2c", 0.25, 0.25, 0.7858], ["Ag", "2c", 0.25, 0.25, 0.4022]], "relaxed_in": "r²SCAN", "before_relaxation": {"source": "a calculated one from the Alexandria database", "space_group": "P4/nmm", "origin_choice": 2, "cell": {"a": 2.836, "c": 11.028}, "sites": [["Ni", "2c", 0.25, 0.25, 0.0616], ["Pd", "2c", 0.25, 0.25, 0.7862], ["Ag", "2c", 0.25, 0.25, 0.4017]]}}, "values": {"formation_energy_eV_per_atom": 0.001, "energy_above_hull_meV_per_atom": 51, "cohesive_energy_eV_per_atom": 3.87, "band_gap_eV": 0.0, "states_at_fermi_level_per_eV_per_atom": 0.54, "unenhanced_sommerfeld_coefficient_mJ_per_K2_per_mol_of_atoms": 1.26, "density_g_per_cm3": 10.6, "volume_Å3_per_atom": 14.25, "magnetic_order": "ferromagnetic", "kind_of_order_is_decided_in_this_method": false, "net_moment_μB_per_formula_unit": 0.97, "dimensions_of_bonding": 3, "is_polar": false, "nearest_neighbours_Å": {"Ni–Ni": 2.39, "Ni–Pd": 2.59, "Ag–Ag": 2.8}, "neighbours": {"Ni": "8 Ni (4 at 2.39 and 4 at 2.80 Å) and 4 Pd at 2.59 Å", "Pd": "4 Ni at 2.59 Å, 4 Pd at 2.80 Å and 4 Ag at 2.85 Å", "Ag": "8 Ag (4 at 2.80 and 4 at 2.91 Å) and 4 Pd at 2.85 Å [cuboctahedron]"}, "shortest_distances_of_other_pairs_Å": {"Ni–Ag": 3.72}, "lowest_mixture_of_other_formulas": [{"formula": "PdAg", "space_group": "R-3m", "share_of_atoms": 0.667, "formation_energy_eV_per_atom": -0.076, "structure_is_from": "the Materials Project"}, {"formula": "Ni", "share_of_atoms": 0.333}], "energy_above_that_mixture_meV_per_atom": 51}, "notes_on_the_results": {"notes": ["The magnetic order is undecided, since the lowest states are too close to rank with confidence."]}, "run_times": {"relaxation_and_ground_state": ["The learned potential PET-OMat, first guess at the structure, which DFT may not use (6 atoms): 13 s on 4 vCPUs (AMD EPYC).", "r²SCAN single point, 6 runs: from 7 s (6 atoms, 128 k-points, spin-polarised) to 29 s (6 atoms, 1,296 k-points, spin-polarised) on 4 vCPUs (AMD EPYC), summing to 1.9 min.", "r²SCAN single point, 5 runs (spin-polarised): from 16 s (12 atoms, 256 k-points, light settings) to 29 s (24 atoms, 128 k-points, light settings) on 16 vCPUs (AMD EPYC), summing to 1.9 min.", "r²SCAN relaxation, 2 runs (6 atoms, spin-polarised, 6 steps): 12 s (484 k-points) and 15 s (972 k-points) on 16 vCPUs (AMD EPYC).", "r²SCAN single point, 2 runs (spin-polarised, light settings): 59 s (12 atoms, 256 k-points) and 3.8 min (6 atoms, 512 k-points) on 4 vCPUs (AMD EPYC).", "r²SCAN single point (24 atoms, 128 k-points, spin-polarised, light settings): 49 s on 16 vCPUs (AMD EPYC).", "r²SCAN single point with band energies (6 atoms, 1,296 k-points, bands at 241 k-points, spin-polarised): 18 s on 16 vCPUs (AMD EPYC).", "Together these used 84 vCPU-minutes."]}}